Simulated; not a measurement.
{"material": "amorphous SiO₂/largely crystalline HfO₂ with an oxide layer of Ca, at 3.6×10¹⁴ cations/cm²", "family": "thinner and thicker dipole layers between amorphous silica and largely crystalline hafnia", "design": {"dopant": "Ca", "codopant": null, "share": 50, "cations": 4}, "added_cations_1e14_per_cm2": {"Ca": 3.63}, "method": "Learned potentials made this structure. NEP89 quenched the two films, and PET-MAD relaxed them, and then, with every mass set to 25 u, melted the middle of the stack at 5000 K, held it at 3200 K for 4.5 ps, cooled it to 1400 K in 9 ps and then to 100 K, and relaxed it. r²SCAN at 500 eV (PAW, Γ point, dipole correction) then relaxed it for up to 12 steps, towards 0.12 eV/Å. Atoms tagged 0 stayed where the potentials put them, and those tagged 2 moved as one body. The undoped stacks' and crystalline oxides' values were calculated beforehand in the DFT code, with the same PAW files. A threshold shift is the vacuum step of a blank, which is the same stack with a layer of HfO₂, less this stack's. The blank's layer has as many cations as this one. What HSE06 adds to the blank is taken from a blank with eight. No cell was tested for whether bonds still join the silica to the hafnia.", "check_against_measurements": "At this dose the method failed its check. With La, Al and Y, mean shifts from the blank were 0.165 V off, where predicting no shift gives 0.166, though the three came out in the measured order. From the stack with no layer, which wasn't the check's zero, they were 0.05 V off. The measured values were interpolated or scaled from other doses, and the other elements and quantities are unchecked at this one. No measured shift was compared for Ca.", "limits": "There is no silicon channel, gate metal or fixed charge, and the layer was put at the interface by hand. The potentials have no explicit long-range electrostatics. PET-MAD's energies favour large dipoles more than r²SCAN's do, so it probably exaggerates differences between layers. The slab's free faces can set its gap. The melt's height is fixed by an assumed volume for each oxide, which the added thickness mostly repeats.", "note": "This is one small glass. Its step scatters from glass to glass by 0.6 to 1.2 V, depending on the layer, so only the mean of many is a prediction. A state's shares are as the DFT code divides it among the atoms, and another division would give other shares.", "zero_of_the_shifts": "The blank only adds HfO₂ to HfO₂, which should shift nothing, yet its vacuum step lies 0.21 ± 0.05 V from that of the stack with no layer, for an unknown cause. So the zero of these shifts is unsure by about that much, and those from the blank were mostly more negative than the measured ones.", "threshold_shift_of_all_cells_V": {"mean": -0.455, "standard_error": 0.08, "cells": 128, "mean_from_the_stack_with_no_layer": -0.241}, "r2SCAN": {"vacuum_step_hafnia_less_silica_eV": -2.355, "slab_gap_eV": 3.26, "highest_filled_state_shares": {"O": 0.94, "Si": 0.03, "Hf": 0.0, "Ca": 0.02}, "lowest_empty_state_shares": {"O": 0.4, "Si": 0.0, "Hf": 0.6, "Ca": 0.0}, "threshold_shift_V": 1.368, "largest_force_left_eV_per_angstrom": 0.109, "dopants": {"Ca": {"effective_coordination_number": 4.89, "oxygen_bond_angstrom": 2.3, "share_of_its_oxygens_on_Si": 0.42, "share_of_its_oxygens_on_Hf": 0.74}}, "Si_O_Si_bridges": 44, "oxygens_on_one_Si": 8, "O_O_bonds": 0}, "structure_from_the_learned_potentials": {"cell_angstrom": [10.5, 10.5, 28.0], "elements": "O O Si O O O O O O Si Si O Si Si Si O O O Si O O O Si O O O Si Si O O Si O O O Si O Si O O Si O O O O O Si O Si O Si Si O O Si Si Si O O O O O Si O O O O Si Si O O O O Hf Hf O Hf O O Hf O Hf O O Hf Hf O Hf O Hf O O O O O O Hf O O O O O Hf O Hf O O Hf Hf O O Hf O O O O O O O O O Hf O O O O Hf O O Hf Hf Hf O O Hf O Hf Hf O O O O O Hf O O O O O Ca Ca Ca Ca", "tags": "10000100011111010100010000011110100100011101110110011100100100010010101011121212111122212122221111112211112121212221212212112212111122222222112211111111", "positions_angstrom": [[5.394, 3.925, 10.39], [2.27, 1.735, 8.616], [4.449, 5.534, 6.418], [8.019, 7.15, 5.426], [8.524, 3.012, 6.65], [10.407, 5.091, 10.727], [5.318, 6.712, 5.678], [0.569, 9.319, 8.866], [6.514, 10.289, 7.916], [2.895, 0.773, 9.777], [2.784, 7.21, 12.222], [5.769, 8.803, 9.931], [9.213, 0.713, 13.602], [0.753, 1.31, 11.864], [6.81, 8.898, 8.734], [7.79, 10.467, 13.412], [5.598, 1.404, 6.053], [8.337, 9.025, 9.344], [6.651, 0.181, 6.318], [6.735, 7.722, 7.624], [9.37, 0.597, 8.07], [4.02, 3.166, 12.348], [8.494, 4.187, 7.763], [1.124, 5.967, 8.542], [9.398, 8.479, 7.117], [2.342, 7.92, 7.395], [1.857, 1.486, 7.028], [9.726, 3.62, 10.429], [4.233, 1.46, 10.317], [3.774, 5.832, 12.362], [6.317, 0.51, 13.015], [7.057, 4.287, 8.463], [6.495, 3.564, 13.32], [2.818, 5.676, 6.324], [5.484, 4.293, 8.808], [1.741, 4.346, 13.014], [4.62, 2.615, 6.551], [8.17, 0.663, 5.881], [8.886, 5.684, 7.347], [5.403, 8.477, 11.494], [1.926, 7.385, 13.532], [6.316, 7.316, 12.013], [1.88, 10.378, 6.796], [3.786, 8.266, 11.563], [0.267, 2.482, 10.855], [1.329, 5.625, 10.109], [4.791, 5.529, 8.014], [3.015, 4.438, 12.031], [5.488, 9.778, 12.473], [1.972, 9.331, 8.03], [1.638, 6.504, 7.075], [8.39, 3.489, 11.324], [10.009, 0.334, 12.23], [8.095, 3.595, 12.97], [9.27, 1.555, 6.746], [6.573, 7.714, 6.004], [1.668, 6.91, 11.01], [0.367, 1.914, 6.469], [4.869, 4.063, 5.819], [6.243, 1.625, 11.808], [4.868, 2.918, 8.152], [9.285, 6.987, 6.464], [3.149, 9.836, 9.022], [8.577, 5.064, 13.419], [9.59, 3.572, 8.791], [6.321, 9.27, 5.531], [5.05, 2.528, 11.194], [9.541, 9.507, 8.373], [1.921, 0.556, 11.048], [3.066, 2.214, 6.231], [2.483, 4.505, 10.469], [0.346, 6.641, 6.073], [3.191, 5.707, 16.854], [6.414, 5.404, 17.245], [10.235, 1.227, 18.943], [3.15, 0.787, 21.037], [6.948, 3.748, 18.259], [8.4, 9.878, 20.558], [8.379, 7.663, 18.544], [6.649, 7.473, 22.571], [5.029, 2.984, 14.835], [10.249, 6.605, 18.955], [1.348, 6.843, 16.833], [5.055, 2.772, 18.619], [10.15, 6.034, 21.048], [3.146, 4.66, 22.522], [8.403, 3.37, 22.144], [6.952, 8.857, 17.929], [4.901, 8.621, 22.142], [4.516, 4.606, 17.938], [1.401, 7.15, 20.756], [4.899, 1.905, 20.751], [4.9, 7.152, 20.753], [3.148, 9.911, 22.505], [1.159, 1.848, 13.32], [8.37, 2.342, 18.581], [8.882, 2.33, 13.678], [1.58, 9.753, 17.389], [5.15, 2.158, 16.756], [3.123, 7.256, 18.795], [10.148, 7.472, 22.571], [3.15, 6.034, 21.048], [3.146, 1.903, 18.834], [10.385, 5.335, 17.135], [8.409, 6.211, 17.074], [8.476, 1.222, 17.006], [6.649, 6.037, 21.045], [1.659, 3.166, 14.702], [10.154, 2.22, 22.565], [3.295, 4.514, 15.301], [8.4, 8.624, 22.143], [4.943, 6.906, 16.844], [8.405, 4.629, 20.565], [1.404, 1.904, 20.746], [1.396, 9.876, 20.558], [3.263, 2.027, 14.887], [6.652, 9.916, 22.514], [1.784, 4.492, 17.781], [4.906, 9.877, 20.559], [10.155, 4.662, 22.522], [1.257, 2.731, 18.571], [3.15, 2.217, 22.571], [6.593, 6.565, 19.013], [9.772, 8.947, 17.862], [4.896, 4.626, 20.566], [4.9, 3.37, 22.146], [1.1, 1.928, 16.716], [6.651, 4.663, 22.516], [5.034, 8.2, 18.429], [10.291, 0.229, 16.894], [1.27, 8.091, 18.402], [6.58, 1.313, 18.995], [8.399, 7.153, 20.754], [10.152, 0.785, 21.038], [6.65, 2.223, 22.567], [1.4, 8.62, 22.143], [6.65, 0.787, 21.04], [3.153, 7.47, 22.574], [10.15, 9.914, 22.513], [8.402, 1.904, 20.752], [0.264, 4.595, 15.37], [6.018, 4.681, 15.511], [1.403, 3.369, 22.144], [1.4, 4.625, 20.563], [9.923, 0.154, 14.959], [4.543, 9.736, 17.45], [5.772, 1.101, 14.431], [9.874, 3.719, 18.243], [3.156, 0.692, 16.641], [6.462, 0.202, 16.627], [0.17, 5.951, 13.366], [6.358, 5.842, 13.473]]}, "structure_after_r2SCAN": {"cell_angstrom": [10.5, 10.5, 28.0], "elements": "O O Si O O O O O O Si Si O Si Si Si O O O Si O O O Si O O O Si Si O O Si O O O Si O Si O O Si O O O O O Si O Si O Si Si O O Si Si Si O O O O O Si O O O O Si Si O O O O Hf Hf O Hf O O Hf O Hf O O Hf Hf O Hf O Hf O O O O O O Hf O O O O O Hf O Hf O O Hf Hf O O Hf O O O O O O O O O Hf O O O O Hf O O Hf Hf Hf O O Hf O Hf Hf O O O O O Hf O O O O O Ca Ca Ca Ca", "tags": "10000100011111010100010000011110100100011101110110011100100100010010101011121212111122212122221111112211112121212221212212112212111122222222112211111111", "positions_angstrom": [[5.395, 3.976, 10.386], [2.27, 1.735, 8.616], [4.449, 5.534, 6.418], [8.019, 7.15, 5.426], [8.524, 3.012, 6.65], [10.448, 5.095, 10.711], [5.318, 6.712, 5.678], [0.569, 9.319, 8.866], [6.514, 10.289, 7.916], [2.91, 0.778, 9.772], [2.871, 7.224, 12.221], [5.762, 8.864, 9.929], [9.176, 0.764, 13.533], [0.785, 1.358, 11.868], [6.81, 8.898, 8.734], [7.754, 10.506, 13.329], [5.598, 1.404, 6.053], [8.336, 9.024, 9.348], [6.651, 0.181, 6.318], [6.735, 7.722, 7.624], [9.37, 0.597, 8.07], [4.034, 3.191, 12.291], [8.494, 4.187, 7.763], [1.124, 5.967, 8.542], [9.398, 8.479, 7.117], [2.342, 7.92, 7.395], [1.857, 1.486, 7.028], [9.766, 3.628, 10.401], [4.262, 1.474, 10.283], [3.881, 5.858, 12.277], [6.301, 0.629, 12.966], [7.057, 4.287, 8.463], [6.516, 3.711, 13.197], [2.818, 5.676, 6.324], [5.484, 4.293, 8.808], [1.781, 4.451, 12.88], [4.62, 2.615, 6.551], [8.17, 0.663, 5.881], [8.886, 5.684, 7.347], [5.404, 8.649, 11.504], [2.067, 7.411, 13.558], [6.439, 7.642, 12.109], [1.88, 10.378, 6.796], [3.814, 8.296, 11.521], [0.315, 2.503, 10.826], [1.364, 5.634, 10.092], [4.791, 5.529, 8.014], [3.082, 4.485, 11.935], [5.333, 9.989, 12.44], [1.972, 9.331, 8.03], [1.638, 6.504, 7.075], [8.412, 3.494, 11.254], [10.033, 0.375, 12.204], [8.12, 3.657, 12.874], [9.27, 1.555, 6.746], [6.573, 7.714, 6.004], [1.69, 6.88, 11.069], [0.367, 1.914, 6.469], [4.869, 4.063, 5.819], [6.309, 1.718, 11.741], [4.868, 2.918, 8.152], [9.285, 6.987, 6.464], [3.149, 9.836, 9.022], [8.662, 5.114, 13.287], [9.59, 3.572, 8.791], [6.321, 9.27, 5.531], [5.069, 2.556, 11.144], [9.541, 9.507, 8.373], [1.972, 0.596, 11.084], [3.066, 2.214, 6.231], [2.555, 4.54, 10.376], [0.346, 6.641, 6.073], [3.276, 6.023, 16.616], [6.503, 5.754, 17.038], [10.322, 1.626, 18.774], [3.246, 1.305, 20.863], [7.035, 4.128, 18.073], [8.495, 10.396, 20.384], [8.469, 8.005, 18.351], [6.744, 7.991, 22.397], [5.066, 3.239, 14.686], [10.34, 6.974, 18.78], [1.45, 7.191, 16.667], [5.141, 3.147, 18.424], [10.245, 6.552, 20.874], [3.241, 5.178, 22.348], [8.498, 3.888, 21.97], [7.045, 9.204, 17.77], [4.996, 9.139, 21.968], [4.608, 4.959, 17.741], [1.496, 7.668, 20.582], [4.994, 2.423, 20.577], [4.996, 7.67, 20.579], [3.243, 10.429, 22.331], [1.116, 1.962, 13.322], [8.465, 2.738, 18.391], [8.821, 2.371, 13.622], [1.659, 10.084, 17.232], [5.211, 2.462, 16.605], [3.218, 7.571, 18.669], [10.244, 7.99, 22.397], [3.245, 6.552, 20.874], [3.233, 2.258, 18.676], [10.479, 5.693, 16.942], [8.501, 6.571, 16.866], [8.576, 1.616, 16.83], [6.744, 6.555, 20.871], [1.679, 3.364, 14.604], [10.249, 2.738, 22.39], [3.368, 4.749, 15.146], [8.495, 9.142, 21.969], [5.024, 7.243, 16.653], [8.5, 5.147, 20.391], [1.499, 2.422, 20.572], [1.491, 10.394, 20.384], [3.311, 2.279, 14.746], [6.748, 10.434, 22.34], [1.879, 4.834, 17.585], [5.001, 10.395, 20.385], [10.25, 5.18, 22.348], [1.353, 3.095, 18.373], [3.245, 2.735, 22.397], [6.682, 6.924, 18.824], [9.869, 9.327, 17.798], [4.991, 5.144, 20.391], [4.995, 3.888, 21.972], [1.17, 2.242, 16.54], [6.746, 5.181, 22.342], [5.124, 8.506, 18.254], [10.356, 0.546, 16.779], [1.372, 8.423, 18.234], [6.681, 1.712, 18.819], [8.494, 7.671, 20.58], [10.247, 1.303, 20.864], [6.745, 2.741, 22.393], [1.496, 9.138, 21.968], [6.745, 1.305, 20.865], [3.248, 7.988, 22.4], [10.245, 10.432, 22.339], [8.497, 2.422, 20.577], [0.336, 4.883, 15.225], [6.072, 4.965, 15.349], [1.498, 3.887, 21.97], [1.496, 5.143, 20.389], [9.875, 0.22, 14.897], [4.635, 10.048, 17.313], [5.808, 1.312, 14.354], [9.976, 4.103, 18.08], [3.246, 0.936, 16.458], [6.566, 0.54, 16.51], [0.198, 6.132, 13.126], [6.5, 5.982, 13.317]]}, "run_times": ["melt and quench of 2 cells with the learned potential PET-MAD, 64 runs (152 atoms): 1,801 to 5,402 s each on 4 vCPUs (AMD EPYC, Intel Xeon).", "r²SCAN relaxation, 128 runs (152 atoms): 85 to 883 s each on 16 vCPUs (AMD EPYC, Intel Xeon).", "HSE06 single point, 4 runs (152 atoms): 352 to 643 s each on 16 vCPUs (AMD EPYC, Intel Xeon)."]}